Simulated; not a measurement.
{"formula": "Ni4Pt5", "space_group": "I4/mmm", "property": "band gap", "method": {"name": "HSE06, without phonons or spin–orbit coupling", "program": "dft", "known_error": "In our tests HSE06 closed several narrow gaps, of up to 0.3 eV, and an optical one of 0.75 eV. A zero can also be false where the real crystal has a lower symmetry."}, "notes": ["The remaining notes are on the crystal's structure and ground state.", "r²SCAN can give a metal moments that are too large, or that the real one lacks, and can choose the wrong order."], "structure": {"cell": {"a": 8.08, "c": 3.707}, "sites": [["Ni", "8h", 0.3325, 0.3325, 0], ["Pt", "2a", 0, 0, 0], ["Pt", "8i", 0.3255, 0, 0]], "relaxed_in": "r²SCAN", "starting_structure": "a calculated one from the Alexandria database"}, "values": {"band_gap_eV": 0.0}, "ground_state": {"method": "r²SCAN", "program": "dft", "energy_above_hull_meV_per_atom": 41, "band_gap_eV": 0.0, "band_gap_with_spin_orbit_eV": 0.0, "magnetic_order": "ferromagnetic"}, "notes_on_the_results": {"notes": ["Neither spin has a gap at the Fermi level in HSE06.", "HSE06's result is from a start with a U on the d or f orbitals (but none in the result), which ends 3 meV per atom below the usual start, with no atom moved."]}, "run_times": {"this_property": ["HSE06 single point with band energies, 2 runs (9 atoms, 192 k-points, bands at 7 k-points, spin-polarised): 11 to 13 min each on 16 vCPUs (AMD EPYC).", "HSE06 single point (9 atoms, 192 k-points, spin-polarised): 8.5 min on 16 vCPUs (AMD EPYC).", "Together these used 8.7 vCPU-hours."]}}